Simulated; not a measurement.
{"series": "A free film of polar orthorhombic (Pca2₁) Hf0.5Zr0.5O2 with (101) faces, 8 layers of cations thick, at -1.5% biaxial strain", "what_changes": "what cancels the polarisation's bound charge", "about": "These values are gathered from the members' own records, and the series may have further members that aren't given here. A pair of members is compared in the methods that have both. The methods disagree on it if two put it in opposite orders, each by more than any stated margin, and it's otherwise too close to tell if one is within that margin. Signs are counted likewise. A percentage is null where the mean size is within the margin. Agreement between methods doesn't show that they're right.", "quantities": [{"quantity": "the film's gap, in eV", "methods_and_checks": [{"for": ["nothing"], "about": "Single points, in VASP unless another code is named, on r²SCAN+rVV10 structures that the learned potential PET-MAD searched, at 0 K with static nuclei. One-shot HSE06 is HSE06's energy and levels on r²SCAN+rVV10's orbitals, without self-consistency. The crystals' ionisation energies in HSE06, one-shot or self-consistent, against 9 from photoemission on oxides and GaN: 7% off on average (our mark is 10%), and 3 are too large in size; the changes between them are 71% off (mark 50%), and 24 of 27 go the right way. This missed our marks. A search with twice the effort, from another seed, found a lower form, by over 0.02 J/m², in 0 of 40 bare films that keep their phase. The largest gain was 0.00 J/m², or 0% of their mean surface energy. The records give the forms so found, but a film with no such start may have missed as much. One-shot gaps are wider than self-consistent ones by 10% in TiO2, 32% in CeO2, and within 5% of them in our other compounds that had both."}, {"for": ["1 × (OH⁻ added on the polarisation's positive face and H⁺ added on its negative one)"], "about": "Single points, in VASP unless another code is named, on r²SCAN+rVV10 structures that the learned potential PET-MAD searched, at 0 K with static nuclei. One-shot HSE06 is HSE06's energy and levels on r²SCAN+rVV10's orbitals, without self-consistency. The crystals' ionisation energies in HSE06, one-shot or self-consistent, against 9 from photoemission on oxides and GaN: 7% off on average (our mark is 10%), and 3 are too large in size; the changes between them are 71% off (mark 50%), and 24 of 27 go the right way. This missed our marks. A search with twice the effort, from another seed, found a lower form, by over 0.02 J/m², in 3 of 34 films with an ending or moved ions that keep their phase. The largest gain was 0.09 J/m², or 8% of their mean surface energy. The records give the forms so found, but a film with no such start may have missed as much. With hydrogen on the faces, the levels depend on which of several nearly tied arrangements is lowest. In 33 of our first 94 watered films with several forms, those within 0.1 eV of each other differed by over 0.5 eV in the vacuum's step, and by up to 1.9 eV, or 30% of an ionisation energy. One-shot gaps are wider than self-consistent ones by 10% in TiO2, 32% in CeO2, and within 5% of them in our other compounds that had both."}], "members": [{"member": "nothing", "note": "A film that we count as having left this phase is 0.16 J/m² lower in r²SCAN+rVV10. Its faces have over 11 μC/cm² of uncancelled charge. Any faces with which it leaves its phase are passed over, so its faces needn't be those that it has at other thicknesses.", "r²SCAN+rVV10": 2.55, "one-shot HSE06": 3.66, "HSE06": 3.39}, {"member": "1 × (OH⁻ added on the polarisation's positive face and H⁺ added on its negative one)", "note": "The bare film that its change counts from is only metastable, 0.16 J/m² over one that has left the phase, in r²SCAN+rVV10.", "r²SCAN+rVV10": 4.27, "one-shot HSE06": 5.48, "HSE06": 5.43}], "agreement": {"margin": 0.05, "all methods": {"on_each_member's_sign": {"agree": 2, "disagree": 0}, "on_each_pair's_order": {"agree": 1, "disagree": 0}}, "one-shot HSE06 against r²SCAN+rVV10": {"on_each_member's_sign": {"agree": 2, "disagree": 0}, "on_each_pair's_order": {"agree": 1, "disagree": 0}, "mean_difference": 1.16, "mean_absolute_difference_as_percent_of_the_mean_size": 34.0, "mean_absolute_difference_in_changes_between_members_as_percent_of_their_mean_size": 5.8}, "HSE06 against r²SCAN+rVV10": {"on_each_member's_sign": {"agree": 2, "disagree": 0}, "on_each_pair's_order": {"agree": 1, "disagree": 0}, "mean_difference": 1.0, "mean_absolute_difference_as_percent_of_the_mean_size": 29.3, "mean_absolute_difference_in_changes_between_members_as_percent_of_their_mean_size": 18.6}}}, {"quantity": "the vacuum's level beside the polarisation's negative face, over that beside its positive one, in eV", "methods_and_checks": [{"for": ["nothing"], "about": "Single points, in VASP unless another code is named, on r²SCAN+rVV10 structures that the learned potential PET-MAD searched, at 0 K with static nuclei. One-shot HSE06 is HSE06's energy and levels on r²SCAN+rVV10's orbitals, without self-consistency. It hasn't been checked against measurements. A search with twice the effort, from another seed, found a lower form, by over 0.02 J/m², in 0 of 40 bare films that keep their phase. The largest gain was 0.00 J/m², or 0% of their mean surface energy. The records give the forms so found, but a film with no such start may have missed as much."}, {"for": ["1 × (OH⁻ added on the polarisation's positive face and H⁺ added on its negative one)"], "about": "Single points, in VASP unless another code is named, on r²SCAN+rVV10 structures that the learned potential PET-MAD searched, at 0 K with static nuclei. One-shot HSE06 is HSE06's energy and levels on r²SCAN+rVV10's orbitals, without self-consistency. It hasn't been checked against measurements. A search with twice the effort, from another seed, found a lower form, by over 0.02 J/m², in 3 of 34 films with an ending or moved ions that keep their phase. The largest gain was 0.09 J/m², or 8% of their mean surface energy. The records give the forms so found, but a film with no such start may have missed as much. With hydrogen on the faces, the levels depend on which of several nearly tied arrangements is lowest. In 33 of our first 94 watered films with several forms, those within 0.1 eV of each other differed by over 0.5 eV in the vacuum's step, and by up to 1.9 eV, or 30% of an ionisation energy."}], "members": [{"member": "nothing", "note": "A film that we count as having left this phase is 0.16 J/m² lower in r²SCAN+rVV10. Its faces have over 11 μC/cm² of uncancelled charge. Any faces with which it leaves its phase are passed over, so its faces needn't be those that it has at other thicknesses.", "r²SCAN+rVV10": 2.58, "r²SCAN": 2.58, "PBEsol": 2.35, "LDA": 2.36}, {"member": "1 × (OH⁻ added on the polarisation's positive face and H⁺ added on its negative one)", "note": "The bare film that its change counts from is only metastable, 0.16 J/m² over one that has left the phase, in r²SCAN+rVV10.", "r²SCAN+rVV10": -0.03, "r²SCAN": -0.04, "PBEsol": -0.01, "LDA": 0.03}], "agreement": {"margin": 0.05, "all methods": {"on_each_member's_sign": {"agree": 1, "disagree": 0, "too_close_to_tell": 1}, "on_each_pair's_order": {"agree": 1, "disagree": 0}}, "r²SCAN against r²SCAN+rVV10": {"on_each_member's_sign": {"agree": 1, "disagree": 0, "too_close_to_tell": 1}, "on_each_pair's_order": {"agree": 1, "disagree": 0}, "mean_difference": -0.005, "mean_absolute_difference_as_percent_of_the_mean_size": 0.4, "mean_absolute_difference_in_changes_between_members_as_percent_of_their_mean_size": 0.4}, "PBEsol against r²SCAN+rVV10": {"on_each_member's_sign": {"agree": 1, "disagree": 0, "too_close_to_tell": 1}, "on_each_pair's_order": {"agree": 1, "disagree": 0}, "mean_difference": -0.105, "mean_absolute_difference_as_percent_of_the_mean_size": 9.6, "mean_absolute_difference_in_changes_between_members_as_percent_of_their_mean_size": 9.6}, "LDA against r²SCAN+rVV10": {"on_each_member's_sign": {"agree": 1, "disagree": 0, "too_close_to_tell": 1}, "on_each_pair's_order": {"agree": 1, "disagree": 0}, "mean_difference": -0.08, "mean_absolute_difference_as_percent_of_the_mean_size": 10.7, "mean_absolute_difference_in_changes_between_members_as_percent_of_their_mean_size": 10.7}}}, {"quantity": "the polar shift in the film's middle, as a percentage of the crystal's", "methods_and_checks": [{"for": ["nothing"], "about": "Single points, in VASP unless another code is named, on r²SCAN+rVV10 structures that the learned potential PET-MAD searched, at 0 K with static nuclei. One-shot HSE06 is HSE06's energy and levels on r²SCAN+rVV10's orbitals, without self-consistency. It hasn't been checked against measurements. A search with twice the effort, from another seed, found a lower form, by over 0.02 J/m², in 0 of 40 bare films that keep their phase. The largest gain was 0.00 J/m², or 0% of their mean surface energy. The records give the forms so found, but a film with no such start may have missed as much."}, {"for": ["1 × (OH⁻ added on the polarisation's positive face and H⁺ added on its negative one)"], "about": "Single points, in VASP unless another code is named, on r²SCAN+rVV10 structures that the learned potential PET-MAD searched, at 0 K with static nuclei. One-shot HSE06 is HSE06's energy and levels on r²SCAN+rVV10's orbitals, without self-consistency. It hasn't been checked against measurements. A search with twice the effort, from another seed, found a lower form, by over 0.02 J/m², in 3 of 34 films with an ending or moved ions that keep their phase. The largest gain was 0.09 J/m², or 8% of their mean surface energy. The records give the forms so found, but a film with no such start may have missed as much. With hydrogen on the faces, the levels depend on which of several nearly tied arrangements is lowest. In 33 of our first 94 watered films with several forms, those within 0.1 eV of each other differed by over 0.5 eV in the vacuum's step, and by up to 1.9 eV, or 30% of an ionisation energy."}], "members": [{"member": "nothing", "note": "A film that we count as having left this phase is 0.16 J/m² lower in r²SCAN+rVV10. Its faces have over 11 μC/cm² of uncancelled charge. Any faces with which it leaves its phase are passed over, so its faces needn't be those that it has at other thicknesses.", "r²SCAN+rVV10": 65.0}, {"member": "1 × (OH⁻ added on the polarisation's positive face and H⁺ added on its negative one)", "note": "The bare film that its change counts from is only metastable, 0.16 J/m² over one that has left the phase, in r²SCAN+rVV10.", "r²SCAN+rVV10": 114.0}]}]}